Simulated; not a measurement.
{"material": "amorphous SiO₂/largely crystalline HfO₂ with an oxide layer of 75% Be and 25% Ta", "family": "dipole layers between amorphous silica and largely crystalline hafnia", "design": {"dopant": "Be", "codopant": "Ta", "share": 25}, "added_cations_1e14_per_cm2": {"Be": 5.44, "Ta": 1.81}, "method": "Learned potentials made this structure. NEP89 quenched the two films, and PET-MAD relaxed them, and then, with every mass set to 25 u, melted the middle of the stack at 5000 K, held it at 3200 K for 4.5 ps, cooled it to 1400 K in 9 ps and then to 100 K, and relaxed it. r²SCAN at 500 eV (PAW, Γ point, dipole correction) then relaxed it for up to 12 steps, towards 0.12 eV/Å. Atoms tagged 0 stayed where the potentials put them, and those tagged 2 moved as one body. The undoped stacks' and crystalline oxides' values were calculated beforehand in the DFT code, with the same PAW files. A threshold shift is the vacuum step of a blank, which is the same stack with a layer of HfO₂, less this stack's.", "check_against_measurements": "This method missed its check: for six elements, differences between mean shifts were 0.32 V off, where 0.25 was allowed and predicting no change gives 0.44. That supports a large change's direction, and not its size. The other quantities are unchecked. No measured shift was compared for Be.", "limits": "There is no silicon channel, gate metal or fixed charge, and the layer was put at the interface by hand. The potentials have no explicit long-range electrostatics. PET-MAD's energies favour large dipoles more than r²SCAN's do, so it probably exaggerates differences between layers. The slab's free faces can set its gap. The melt's height is fixed by an assumed volume for each oxide, which the added thickness mostly repeats.", "note": "This is one small glass. Its step scatters from glass to glass by 0.6 to 1.2 V, depending on the layer, so only the mean of many is a prediction. A state's shares are as the DFT code divides it among the atoms, and another division would give other shares.", "zero_of_the_shifts": "The blank only adds HfO₂ to HfO₂, which should shift nothing, yet its vacuum step lies 0.26 ± 0.05 V from that of the stack with no layer, for an unknown cause. So the zero of these shifts is unsure by about that much, and those from the blank were mostly more negative than the measured ones.", "threshold_shift_of_all_cells_V": {"mean": 0.172, "standard_error": 0.075, "cells": 128, "mean_from_the_stack_with_no_layer": 0.437}, "r2SCAN": {"vacuum_step_hafnia_less_silica_eV": -0.939, "slab_gap_eV": 3.973, "highest_filled_state_shares": {"Si": 0.0, "O": 0.94, "Hf": 0.04, "Be": 0.02, "Ta": 0.0}, "lowest_empty_state_shares": {"Si": 0.0, "O": 0.36, "Hf": 0.17, "Be": 0.01, "Ta": 0.45}, "threshold_shift_V": -0.84, "largest_force_left_eV_per_angstrom": 0.08, "dopants": {"Be": {"effective_coordination_number": 3.19, "oxygen_bond_angstrom": 1.594, "share_of_its_oxygens_on_Si": 0.12, "share_of_its_oxygens_on_Hf": 0.88}, "Ta": {"effective_coordination_number": 4.68, "oxygen_bond_angstrom": 1.913, "share_of_its_oxygens_on_Si": 0.2, "share_of_its_oxygens_on_Hf": 0.7}}, "Si_O_Si_bridges": 46, "oxygens_on_one_Si": 4, "O_O_bonds": 0}, "structure_from_the_learned_potentials": {"cell_angstrom": [10.5, 10.5, 28.0], "elements": "Si O O Si O O O O O O O O O O Si O O O O Si O Si O Si O O O Si O O Si O Si Si O O O O O Si O O Si Si Si Si Si O O O O O O Si Si O O O Si Si Si Si O O O O O O Si Si O O O O O Hf O O Hf Hf O O O Hf Hf O Hf O Hf O O Hf O O O O O O O O O O Hf Hf O Hf O Hf Hf Hf O O Hf O O O O O O O O Hf O O O O O O Hf O O Hf O Hf Hf O Hf O Hf Hf Hf O O O Be O O O Be O Ta Be O O Be Be O O O Ta Be O O", "tags": "0110000011001011011111110101001001100110111010111110011011000011000001101222211212122212221112222212212111211111211122111211212112221111222121221111111111111111111", "positions_angstrom": [[5.218, 5.362, 7.931], [0.994, 6.161, 11.755], [7.977, 3.919, 9.17], [4.324, 3.213, 6.042], [1.137, 1.319, 5.858], [6.629, 0.207, 6.06], [0.399, 10.289, 8.012], [4.559, 6.758, 7.372], [2.084, 4.552, 9.988], [2.484, 1.401, 12.529], [2.836, 3.386, 5.4], [2.194, 7.564, 6.588], [0.772, 8.058, 9.871], [7.838, 1.337, 8.177], [1.436, 3.23, 9.263], [9.532, 5.988, 9.995], [4.456, 1.588, 6.171], [9.135, 9.431, 9.78], [7.444, 6.931, 15.428], [9.135, 1.684, 12.259], [5.252, 5.083, 9.538], [4.425, 9.802, 9.36], [3.772, 0.254, 10.48], [5.279, 3.747, 10.527], [0.028, 6.51, 5.439], [9.417, 0.068, 12.289], [10.154, 7.907, 7.593], [10.48, 7.003, 10.851], [5.563, 3.87, 5.166], [4.366, 4.037, 7.464], [1.379, 2.503, 13.089], [4.326, 9.26, 6.219], [7.028, 4.199, 5.868], [9.356, 4.724, 8.998], [9.585, 7.914, 11.86], [3.38, 8.829, 8.584], [7.637, 2.713, 6.076], [5.403, 8.772, 10.126], [3.565, 5.858, 11.809], [1.472, 2.885, 6.136], [5.978, 6.962, 12.008], [7.332, 9.219, 11.762], [5.902, 8.522, 11.63], [0.607, 7.782, 6.27], [2.179, 5.076, 11.543], [0.201, 0.11, 6.39], [8.89, 9.322, 11.41], [5.721, 4.382, 11.978], [0.061, 2.42, 12.153], [5.285, 1.352, 14.169], [9.542, 5.339, 14.434], [1.792, 2.91, 7.728], [9.182, 0.542, 6.079], [5.02, 5.763, 12.511], [7.651, 2.348, 9.469], [9.522, 5.233, 7.489], [6.096, 2.516, 9.872], [1.782, 1.868, 10.041], [10.381, 8.952, 8.825], [7.81, 1.194, 6.576], [5.103, 0.162, 6.612], [3.623, 8.076, 7.158], [10.366, 3.514, 9.317], [8.37, 1.86, 10.828], [5.194, 0.178, 8.22], [0.514, 9.245, 5.555], [6.644, 5.122, 7.163], [0.252, 3.848, 5.663], [9.777, 5.136, 5.902], [3.041, 1.583, 11.009], [2.022, 3.929, 12.653], [8.309, 4.967, 5.18], [9.372, 4.32, 17.158], [5.459, 8.403, 21.01], [5.46, 5.684, 20.825], [1.963, 6.938, 22.407], [1.962, 5.684, 20.825], [2.069, 1.706, 17.036], [9.038, 5.711, 18.655], [5.457, 1.683, 22.398], [7.21, 9.765, 19.223], [3.708, 0.39, 22.763], [3.71, 9.75, 19.149], [7.208, 9.52, 21.295], [0.21, 4.275, 21.313], [1.957, 3.158, 21.016], [3.72, 8.446, 17.455], [7.206, 2.83, 22.833], [8.956, 1.683, 22.401], [8.959, 3.161, 21.02], [7.581, 2.512, 16.437], [3.578, 2.997, 17.624], [7.152, 1.742, 18.794], [7.208, 8.084, 22.829], [1.953, 0.434, 20.812], [8.963, 5.689, 20.831], [8.956, 0.436, 20.812], [1.961, 8.405, 21.009], [1.002, 2.371, 14.637], [0.207, 2.829, 22.834], [5.458, 0.432, 20.811], [4.959, 1.464, 16.929], [3.709, 4.273, 21.305], [1.903, 0.518, 18.706], [5.59, 3.815, 17.571], [5.49, 5.601, 18.605], [3.711, 8.086, 22.828], [1.966, 5.923, 18.615], [8.673, 3.632, 15.144], [5.755, 2.717, 15.532], [10.195, 7.476, 15.257], [3.677, 4.475, 19.164], [5.46, 6.936, 22.408], [4.918, 9.227, 12.714], [1.972, 9.366, 17.546], [0.466, 10.462, 15.778], [7.206, 0.388, 22.768], [3.712, 5.641, 22.78], [3.813, 6.947, 18.856], [6.714, 9.465, 15.118], [2.273, 4.603, 17.088], [3.71, 9.521, 21.291], [7.324, 6.826, 18.218], [2.419, 6.997, 16.72], [7.21, 5.641, 22.785], [5.054, 6.314, 16.587], [8.96, 8.407, 21.017], [0.127, 6.951, 18.264], [8.866, 0.483, 18.75], [5.46, 3.157, 21.014], [0.217, 5.642, 22.788], [1.956, 1.683, 22.4], [7.327, 4.435, 19.147], [5.476, 0.495, 18.718], [7.208, 8.403, 16.866], [8.855, 9.447, 17.201], [0.211, 9.523, 21.293], [0.204, 0.388, 22.768], [8.962, 6.94, 22.414], [0.234, 8.807, 16.693], [7.209, 4.275, 21.31], [3.969, 3.745, 15.528], [3.707, 2.83, 22.829], [0.214, 8.086, 22.827], [0.367, 6.182, 14.601], [3.93, 2.931, 10.891], [4.831, 5.93, 14.145], [8.458, 2.337, 13.596], [8.868, 6.665, 14.948], [1.852, 5.824, 14.477], [5.128, 9.999, 14.415], [10.262, 3.4, 18.126], [5.556, 9.28, 17.478], [6.845, 4.448, 14.971], [6.18, 5.916, 15.258], [7.023, 3.123, 18.068], [10.258, 1.913, 18.393], [0.295, 4.479, 19.178], [3.831, 9.237, 15.468], [3.269, 5.58, 15.589], [1.187, 1.308, 15.76], [0.136, 9.923, 19.172], [3.642, 1.717, 19.127]]}, "structure_after_r2SCAN": {"cell_angstrom": [10.5, 10.5, 28.0], "elements": "Si O O Si O O O O O O O O O O Si O O O O Si O Si O Si O O O Si O O Si O Si Si O O O O O Si O O Si Si Si Si Si O O O O O O Si Si O O O Si Si Si Si O O O O O O Si Si O O O O O Hf O O Hf Hf O O O Hf Hf O Hf O Hf O O Hf O O O O O O O O O O Hf Hf O Hf O Hf Hf Hf O O Hf O O O O O O O O Hf O O O O O O Hf O O Hf O Hf Hf O Hf O Hf Hf Hf O O O Be O O O Be O Ta Be O O Be Be O O O Ta Be O O", "tags": "0110000011001011011111110101001001100110111010111110011011000011000001101222211212122212221112222212212111211111211122111211212112221111222121221111111111111111111", "positions_angstrom": [[5.218, 5.362, 7.931], [1.246, 6.24, 11.68], [8.036, 3.914, 9.221], [4.324, 3.213, 6.042], [1.137, 1.319, 5.858], [6.629, 0.207, 6.06], [0.399, 10.289, 8.012], [4.559, 6.758, 7.372], [2.22, 4.544, 9.923], [2.449, 1.369, 12.526], [2.836, 3.386, 5.4], [2.194, 7.564, 6.588], [0.839, 8.099, 9.837], [7.838, 1.337, 8.177], [1.498, 3.231, 9.264], [9.669, 5.978, 10.002], [4.456, 1.588, 6.171], [9.142, 9.384, 9.777], [8.026, 6.85, 15.075], [9.097, 1.6, 12.224], [5.258, 5.036, 9.519], [4.449, 9.786, 9.345], [3.803, 0.193, 10.51], [5.328, 3.662, 10.449], [0.028, 6.51, 5.439], [9.52, 0.022, 12.247], [10.154, 7.907, 7.593], [10.627, 7.005, 10.827], [5.563, 3.87, 5.166], [4.366, 4.037, 7.464], [1.355, 2.503, 12.995], [4.326, 9.26, 6.219], [7.028, 4.199, 5.868], [9.414, 4.72, 9.01], [9.71, 7.874, 11.857], [3.38, 8.829, 8.584], [7.637, 2.713, 6.076], [5.53, 8.774, 9.978], [3.805, 5.713, 11.741], [1.472, 2.885, 6.136], [6.235, 6.826, 11.601], [7.418, 9.18, 11.728], [6.044, 8.411, 11.448], [0.607, 7.782, 6.27], [2.352, 5.066, 11.476], [0.201, 0.11, 6.39], [8.978, 9.261, 11.409], [5.97, 4.245, 11.836], [-0.022, 2.439, 12.155], [5.645, 1.203, 13.78], [10.121, 5.246, 14.127], [1.792, 2.91, 7.728], [9.182, 0.542, 6.079], [5.336, 5.677, 12.285], [7.668, 2.337, 9.449], [9.522, 5.233, 7.489], [6.089, 2.465, 9.712], [1.845, 1.871, 10.047], [10.381, 8.952, 8.825], [7.81, 1.194, 6.576], [5.103, 0.162, 6.612], [3.623, 8.076, 7.158], [10.432, 3.524, 9.349], [8.326, 1.783, 10.809], [5.194, 0.178, 8.22], [0.514, 9.245, 5.555], [6.644, 5.122, 7.163], [0.252, 3.848, 5.663], [9.777, 5.136, 5.902], [3.085, 1.537, 11.026], [2.007, 3.891, 12.51], [8.309, 4.967, 5.18], [10.014, 4.21, 16.812], [6.062, 8.211, 20.635], [6.063, 5.492, 20.451], [2.565, 6.746, 22.032], [2.564, 5.493, 20.451], [2.631, 1.596, 16.646], [9.623, 5.587, 18.32], [6.06, 1.491, 22.024], [7.815, 9.578, 18.847], [4.31, 0.198, 22.389], [4.296, 9.585, 18.815], [7.811, 9.329, 20.921], [0.812, 4.084, 20.938], [2.559, 2.966, 20.642], [4.296, 8.27, 17.189], [7.808, 2.638, 22.458], [9.559, 1.491, 22.027], [9.561, 2.969, 20.646], [8.197, 2.44, 16.196], [4.218, 2.827, 17.193], [7.722, 1.572, 18.459], [7.811, 7.893, 22.455], [2.555, 0.242, 20.438], [9.566, 5.497, 20.457], [9.558, 0.244, 20.438], [2.564, 8.213, 20.634], [0.921, 2.43, 14.572], [0.809, 2.638, 22.46], [6.06, 0.24, 20.437], [5.634, 1.314, 16.497], [4.311, 4.081, 20.931], [2.478, 0.383, 18.327], [6.186, 3.663, 17.224], [6.094, 5.418, 18.253], [4.313, 7.894, 22.453], [2.573, 5.722, 18.281], [9.338, 3.533, 14.937], [6.454, 2.56, 15.044], [10.782, 7.373, 14.959], [4.263, 4.274, 18.787], [6.062, 6.745, 22.034], [5.04, 8.957, 12.579], [2.557, 9.226, 17.221], [0.959, 10.37, 15.525], [7.808, 0.196, 22.394], [4.315, 5.449, 22.406], [4.396, 6.755, 18.573], [7.162, 9.347, 14.799], [2.886, 4.421, 16.721], [4.312, 9.329, 20.917], [7.923, 6.666, 17.856], [2.995, 6.827, 16.447], [7.813, 5.45, 22.411], [5.638, 6.194, 16.296], [9.563, 8.216, 20.643], [0.715, 6.798, 17.951], [9.433, 0.33, 18.383], [6.062, 2.965, 20.639], [0.82, 5.45, 22.414], [2.558, 1.491, 22.025], [7.948, 4.257, 18.778], [6.06, 0.346, 18.334], [7.768, 8.281, 16.523], [9.406, 9.314, 16.847], [0.813, 9.331, 20.919], [0.807, 0.196, 22.394], [9.565, 6.748, 22.039], [0.802, 8.683, 16.418], [7.811, 4.083, 20.936], [4.633, 3.62, 15.145], [4.309, 2.639, 22.455], [0.816, 7.894, 22.453], [0.953, 6.089, 14.308], [4.011, 2.862, 10.943], [5.359, 5.904, 13.895], [8.375, 2.162, 13.566], [9.449, 6.586, 14.596], [2.442, 5.736, 14.191], [5.536, 9.877, 14.166], [10.868, 3.256, 17.779], [6.114, 9.115, 17.162], [7.455, 4.387, 14.725], [6.788, 5.804, 14.968], [7.61, 2.953, 17.688], [10.851, 1.759, 17.999], [0.902, 4.301, 18.824], [4.291, 9.14, 15.268], [3.863, 5.449, 15.298], [1.507, 1.271, 15.588], [0.712, 9.751, 18.775], [4.258, 1.529, 18.696]]}, "run_times": ["melt and quench of 2 cells with the learned potential PET-MAD, 64 runs (163 atoms): 3,108 to 7,064 s each on 4 vCPUs (AMD EPYC).", "r²SCAN relaxation, 128 runs (163 atoms): 104 to 1,560 s each on 16 vCPUs (AMD EPYC, Intel Xeon).", "HSE06 single point, 4 runs (163 atoms): 369 to 661 s each on 16 vCPUs (AMD EPYC, Intel Xeon)."]}